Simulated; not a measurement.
{"material": "Ni₃Ge on ZnO(0001)", "family": "contacts to zinc oxide and gallium oxide", "design": {"semiconductor": "ZnO", "face": "(0001)", "contact": "Ni3Ge"}, "name": "Ni₃Ge on ZnO(0001)", "semiconductor": "ZnO", "semiconductor_face": "(0001)", "contact": "Ni3Ge", "contact_structure": "Cu₃Au type", "contact_space_group": "Pm-3m", "spin": "none, so any magnetic order is left out", "terminating_element": null, "segregated_element": null, "method": "Periodic cells of alternating semiconductor and contact, each with two interfaces and its own orientation of the contact, which takes the strain. The learned potential PET-MAD chose each cell's endings and arrangement. Our DFT code then relaxed all but the semiconductor's middle in r²SCAN (PAW, 480 eV). A barrier joins r²SCAN's Fermi level to the bulk's HSE06 band edges through the electrostatic potential in that middle, with spin–orbit coupling in the valence edge. It is the named face's, and the interface energy is the mean of that face's and the opposite one's. The interface energy is against the bulk semiconductor and the strained contact, whose strain energy is the learned potential's, at the chemical potentials given, and against the pure element for any added atoms. A relaxation has settled once its forces are under 0.12 eV/Å and the next step promises under 0.03 eV, or once they are under 0.35 eV/Å and two steps have gained under 0.03 eV.", "check_against_measurements": {"summary": "This method failed its comparison with measurements on such contacts. Against published electron barriers of 28 contacts on ZnO and β-Ga₂O₃, it was 0.57 eV off (root mean square), and 0.28 eV too low on average. The difference between two contacts was 0.75 eV off, which is worse than the 0.25 eV of predicting none, as it makes barriers vary with the metal far more than measured ones do. Compounds and interface energies are unchecked. That comparison came before the search was made to favour stoichiometric faces, and a rerun of most of its cases was still worse than predicting none. The calculated gaps of ZnO and β-Ga₂O₃ are only 2.50 and 4.19 eV, against a measured 3.35 (as quoted in Allen's thesis, University of Canterbury, 2008) and 4.88 (as quoted by Mock et al., Physical Review B 96, 245205, 2017), so hole barriers are probably too low. So these values are this method's, and aren't known to be a real contact's.", "properties": {}}, "notes": ["with one cell, the barrier is that of the arrangement found, and another search could give a different one", "on this polar face the barrier is rough, as the potential's slope in the semiconductor's middle is followed in a straight line to the face", "every interface is clean and at 0 K; the search lets the outer 3 to 4 Å of each crystal mix, which for a reactive metal can take up most or all of the contact, as that may be only 11 Å thick", "the search is short and can miss the lowest arrangement, and the barriers have no image lowering or band bending", "the k-mesh is shifted to leave out the zone's centre, so states at a band's very edge aren't sampled; a negative barrier means that the Fermi level lies in the band, and its size is rough", "VASP supplied the band edges' small steps from the k-mesh to the true extrema, and the spin–orbit shift", "the search could add or remove outer atoms, so the element that meets the contact needn't be the one that usually ends this face"], "caution": "Some of these results are doubtful; see the notes after them.", "electron_barrier_eV": 0.01, "hole_barrier_eV": 2.49, "hse06_band_gap_eV": 2.5, "interface_energy_J_per_m2": 1.26, "values_are": "means over the cells", "cells_without_a_result": 0, "barrier_standard_error_eV": 0.27, "barrier_standard_error_is": "from the 0.27 eV by which such a contact's cells usually scatter", "chemical_potentials_against_the_elements_eV": {"Zn": -1.64, "O": -1.64, "Ni": -0.16, "Ge": -0.49}, "cells": [{"contact_face": "(111)", "contact_strains_percent": [-1.0, -1.0], "area_angstrom2": 63.6, "formula": "Ge22Ni55O69Zn63", "electron_barrier_eV": 0.01, "hole_barrier_eV": 2.49, "interface_energy_J_per_m2": 1.26, "rough_electron_barrier_at_the_opposite_face_eV": -0.14, "k_mesh": [4, 4, 1], "largest_force_eV_per_angstrom": 0.099, "relaxation_settled": true, "thickest_mixed_layer_angstrom": 0.0, "contact_atoms": 77, "contact_atoms_over_3.6_angstrom_from_the_semiconductors": 51, "structure_from_the_learned_potential": {"lattice_angstrom": [[-1.619, 8.415, 0.0], [-6.478, -5.61, 0.0], [-2.498, -2.986, 38.556]], "species": ["Ge", "Ni", "Ni", "Ge", "Ge", "Ni", "Ni", "Ni", "Ni", "Ni", "Ni", "Ni", "Ge", "Ni", "Ge", "Ni", "Ni", "Ge", "Ge", "Ni", "O", "O", "O", "O", "O", "O", "O", "Zn", "Zn", "Zn", "Zn", "Zn", "Zn", "Zn", "O", "O", "O", "O", "O", "O", "O", "Zn", "Zn", "Zn", "Zn", "Zn", "Zn", "Zn", "O", "O", "O", "O", "O", "O", "O", "Zn", "Zn", "Zn", "Zn", "Zn", "Zn", "Zn", "O", "O", "O", "O", "O", "O", "O", "Zn", "Zn", "Zn", "Zn", "Zn", "Zn", "Zn", "O", "O", "O", "O", "O", "O", "O", "Zn", "Zn", "Zn", "Zn", "Zn", "Zn", "Zn", "O", "O", "O", "O", "O", "O", "O", "Zn", "Zn", "Zn", "Zn", "Zn", "Zn", "Zn", "O", "O", "O", "O", "O", "O", "O", "Zn", "Zn", "Zn", "Zn", "Zn", "Zn", "Zn", "O", "O", "O", "O", "O", "O", "O", "Zn", "Zn", "Zn", "Zn", "Zn", "Zn", "Zn", "O", "O", "O", "O", "O", "O", "O", "Zn", "Zn", "Zn", "Zn", "Zn", "Zn", "Zn", "O", "O", "O", "O", "O", "O", "Ni", "Ni", "Ni", "Ni", "Ni", "Ni", "Ge", "Ge", "Ge", "Ni", "Ni", "Ni", "Ni", "Ni", "Ni", "Ni", "Ni", "Ni", "Ge", "Ge", "Ge", "Ge", "Ge", "Ge", "Ni", "Ni", "Ni", "Ni", "Ni", "Ni", "Ni", "Ni", "Ni", "Ge", "Ge", "Ge", "Ni", "Ni", "Ni", "Ni", "Ni", "Ni", "Ni", "Ni", "Ni", "Ge", "Ge", "Ge", "Ni", "Ni", "Ni", "Ni", "Ni", "Ni", "Ni", "Ni", "Ni"], "cartesian_positions_angstrom": [[-6.129, -2.632, -14.763], [-3.807, 4.402, -14.818], [-2.133, 2.479, -14.815], [-4.553, 2.057, -14.681], [-2.86, 6.745, -14.64], [-3.704, -2.154, -14.685], [-6.187, 3.965, -14.684], [-2.909, 0.201, -14.675], [-0.533, 0.643, -14.619], [-5.287, -0.234, -14.583], [-1.351, 4.85, -14.495], [-6.939, 1.619, -14.182], [-2.822, 3.586, -12.922], [-0.751, 2.721, -12.708], [-3.52, -0.727, -12.711], [-3.866, 5.674, -12.685], [-5.111, 3.271, -12.644], [-5.889, -5.004, -12.635], [-6.439, -0.581, -12.63], [-4.754, -2.785, -12.526], [-3.303, -0.022, -10.89], [-8.047, 2.835, -10.836], [-6.492, -0.044, -10.815], [-3.245, 5.67, -10.793], [-4.883, 2.787, -10.756], [-1.547, 2.77, -10.723], [-4.856, -2.776, -10.576], [-3.226, 1.877, -10.236], [-1.598, -0.898, -10.203], [-6.461, 1.845, -10.142], [-4.831, 4.669, -10.137], [-1.71, 4.641, -10.124], [-6.459, -3.728, -10.006], [-4.855, -0.929, -9.995], [-1.615, -0.91, -8.232], [-3.237, 1.862, -8.24], [-6.486, 1.848, -8.188], [-1.625, 4.683, -8.173], [-4.843, 4.668, -8.157], [-4.854, -0.914, -8.079], [-6.473, -3.749, -8.071], [-4.849, 2.789, -7.541], [-3.246, 5.636, -7.527], [-1.648, 2.806, -7.514], [-4.83, -2.818, -7.479], [-1.618, 8.389, -7.493], [-3.207, 0.029, -7.504], [-6.503, -0.0, -7.475], [-4.853, -2.805, -5.521], [-6.482, 0.003, -5.526], [-3.23, 0.006, -5.549], [-4.857, 2.801, -5.571], [0.0, -0.006, -5.539], [-1.629, 2.81, -5.55], [-3.239, 5.618, -5.562], [-6.484, -3.737, -4.9], [-1.629, 4.676, -4.893], [-4.852, -0.932, -4.895], [-6.471, 1.876, -4.891], [-1.62, -0.937, -4.889], [-3.244, 1.874, -4.892], [-4.85, 4.667, -4.899], [-6.478, -3.74, -2.929], [-1.619, 4.675, -2.929], [-4.858, -0.935, -2.929], [-6.478, 1.87, -2.929], [-1.619, -0.935, -2.929], [-3.239, 1.87, -2.929], [-4.858, 4.675, -2.929], [-4.858, -2.805, -2.296], [-6.478, 0.0, -2.296], [-3.239, 0.0, -2.296], [-4.858, 2.805, -2.296], [0.0, 0.0, -2.296], [-1.619, 2.805, -2.296], [-3.239, 5.61, -2.296], [-4.858, -2.805, -0.316], [-6.478, 0.0, -0.316], [-3.239, 0.0, -0.316], [-4.858, 2.805, -0.316], [0.0, 0.0, -0.316], [-1.619, 2.805, -0.316], [-3.239, 5.61, -0.316], [-6.478, -3.74, 0.316], [-1.619, 4.675, 0.316], [-4.858, -0.935, 0.316], [-6.478, 1.87, 0.316], [-1.619, -0.935, 0.316], [-3.239, 1.87, 0.316], [-4.858, 4.675, 0.316], [-6.478, -3.74, 2.296], [-1.619, 4.675, 2.296], [-4.858, -0.935, 2.296], [-6.478, 1.87, 2.296], [-1.619, -0.935, 2.296], [-3.239, 1.87, 2.296], [-4.858, 4.675, 2.296], [-4.858, -2.805, 2.929], [-6.478, 0.0, 2.929], [-3.239, 0.0, 2.929], [-4.858, 2.805, 2.929], [0.0, 0.0, 2.929], [-1.619, 2.805, 2.929], [-3.239, 5.61, 2.929], [-4.866, -2.802, 4.913], [-6.478, 0.002, 4.917], [-3.241, -0.002, 4.917], [-4.856, 2.804, 4.917], [0.005, 0.004, 4.913], [-1.619, 2.798, 4.913], [-3.239, 5.61, 4.918], [-6.478, -3.741, 5.532], [-1.618, 4.664, 5.513], [-4.861, -0.938, 5.526], [-6.479, 1.871, 5.526], [-1.614, -0.929, 5.513], [-3.237, 1.868, 5.525], [-4.868, 4.676, 5.513], [-4.882, 4.684, 7.506], [-1.6, -0.92, 7.507], [-1.616, 4.647, 7.507], [-3.232, 1.866, 7.522], [-6.478, 1.875, 7.523], [-4.864, -0.939, 7.523], [-6.478, -3.74, 7.525], [-8.088, 2.815, 8.139], [-1.615, 2.789, 8.142], [-4.873, -2.803, 8.141], [-3.239, 5.608, 8.046], [-4.85, 2.813, 8.096], [-6.491, -0.0, 8.098], [-3.235, -0.012, 8.098], [-3.24, 5.607, 10.02], [-4.824, 2.834, 10.094], [-3.232, -0.045, 10.096], [-6.524, 0.011, 10.097], [-8.07, 2.834, 10.156], [-1.608, 2.762, 10.159], [-4.901, -2.795, 10.158], [-6.479, -3.743, 10.849], [-1.6, -0.965, 10.655], [-1.658, 4.665, 10.662], [-4.849, 4.705, 10.659], [-6.437, 1.874, 10.682], [-3.255, 1.829, 10.69], [-4.888, -0.905, 10.69], [-2.922, 7.177, 12.634], [-4.758, 5.105, 12.637], [-2.045, 4.546, 12.642], [-6.094, 1.956, 12.667], [-3.356, 1.507, 12.677], [-5.118, -0.639, 12.675], [-7.815, 2.383, 13.451], [-5.855, 3.726, 13.469], [-6.779, -1.301, 13.474], [-4.634, -2.342, 13.471], [-1.954, 0.39, 13.478], [-2.123, 2.771, 13.488], [-3.243, 5.612, 13.586], [-4.858, 0.944, 13.64], [-6.477, -3.736, 13.641], [-1.902, -1.365, 15.573], [-4.333, 4.69, 15.583], [-1.888, 5.164, 15.58], [-5.149, 2.368, 15.623], [-5.949, 0.007, 15.622], [-3.506, 0.498, 15.628], [-6.778, -2.324, 15.664], [-5.131, -4.165, 15.661], [-1.079, 0.95, 15.666], [-7.551, 1.863, 15.729], [-4.306, -1.816, 15.735], [-2.745, 2.835, 15.749], [-5.397, 3.765, 17.707], [-7.034, -0.914, 17.7], [-2.168, 0.023, 17.702], [-2.977, 4.239, 17.724], [-3.794, 1.892, 17.743], [-1.356, 2.355, 17.736], [-4.598, -0.436, 17.727], [-5.411, -2.783, 17.719], [-2.971, -2.32, 17.71], [-6.207, -5.114, 17.72], [-2.181, 6.566, 17.702], [-6.212, 1.421, 17.726], [-6.482, -3.719, 19.787], [-3.249, 5.627, 19.788], [-4.866, 0.963, 19.777], [-4.047, -3.258, 19.772], [-6.476, 2.822, 19.77], [-4.048, 3.303, 19.797], [-7.319, 0.48, 19.753], [-1.637, 3.763, 19.79], [-5.686, -1.388, 19.75], [-2.433, 1.435, 19.784], [-3.248, -0.908, 19.761], [-0.826, -0.437, 19.754], [-2.707, 2.83, 21.911], [-4.322, -1.869, 21.764], [-7.595, 1.891, 21.754], [-6.753, -2.317, 21.824], [-1.085, 0.972, 21.845], [-5.114, -4.2, 21.835], [-1.911, -1.393, 21.813], [-4.301, 4.679, 21.898], [-1.909, 5.134, 21.882], [-5.106, 2.368, 21.848], [-5.962, 0.021, 21.76], [-3.509, 0.518, 21.82]]}, "structure_relaxed_in_r2scan": {"lattice_angstrom": [[-1.619, 8.415, 0.0], [-6.478, -5.61, 0.0], [-2.461, -3.031, 38.568]], "species": ["Ge", "Ni", "Ni", "Ge", "Ge", "Ni", "Ni", "Ni", "Ni", "Ni", "Ni", "Ni", "Ge", "Ni", "Ge", "Ni", "Ni", "Ge", "Ge", "Ni", "O", "O", "O", "O", "O", "O", "O", "Zn", "Zn", "Zn", "Zn", "Zn", "Zn", "Zn", "O", "O", "O", "O", "O", "O", "O", "Zn", "Zn", "Zn", "Zn", "Zn", "Zn", "Zn", "O", "O", "O", "O", "O", "O", "O", "Zn", "Zn", "Zn", "Zn", "Zn", "Zn", "Zn", "O", "O", "O", "O", "O", "O", "O", "Zn", "Zn", "Zn", "Zn", "Zn", "Zn", "Zn", "O", "O", "O", "O", "O", "O", "O", "Zn", "Zn", "Zn", "Zn", "Zn", "Zn", "Zn", "O", "O", "O", "O", "O", "O", "O", "Zn", "Zn", "Zn", "Zn", "Zn", "Zn", "Zn", "O", "O", "O", "O", "O", "O", "O", "Zn", "Zn", "Zn", "Zn", "Zn", "Zn", "Zn", "O", "O", "O", "O", "O", "O", "O", "Zn", "Zn", "Zn", "Zn", "Zn", "Zn", "Zn", "O", "O", "O", "O", "O", "O", "O", "Zn", "Zn", "Zn", "Zn", "Zn", "Zn", "Zn", "O", "O", "O", "O", "O", "O", "Ni", "Ni", "Ni", "Ni", "Ni", "Ni", "Ge", "Ge", "Ge", "Ni", "Ni", "Ni", "Ni", "Ni", "Ni", "Ni", "Ni", "Ni", "Ge", "Ge", "Ge", "Ge", "Ge", "Ge", "Ni", "Ni", "Ni", "Ni", "Ni", "Ni", "Ni", "Ni", "Ni", "Ge", "Ge", "Ge", "Ni", "Ni", "Ni", "Ni", "Ni", "Ni", "Ni", "Ni", "Ni", "Ge", "Ge", "Ge", "Ni", "Ni", "Ni", "Ni", "Ni", "Ni", "Ni", "Ni", "Ni"], "cartesian_positions_angstrom": [[-6.157, -2.602, -14.789], [-3.833, 4.408, -14.77], [-2.144, 2.523, -14.809], [-4.569, 2.083, -14.69], [-2.898, 6.782, -14.647], [-3.716, -2.111, -14.674], [-6.228, 4.015, -14.656], [-2.947, 0.236, -14.667], [-0.555, 0.673, -14.606], [-5.321, -0.185, -14.599], [-1.352, 4.9, -14.5], [-6.979, 1.666, -14.348], [-2.77, 3.626, -12.905], [-0.736, 2.669, -12.72], [-3.513, -0.711, -12.692], [-3.848, 5.705, -12.667], [-5.051, 3.337, -12.659], [-5.876, -5.05, -12.639], [-6.386, -0.674, -12.632], [-4.75, -2.812, -12.54], [-3.301, -0.038, -10.861], [-8.03, 2.827, -10.834], [-6.492, -0.072, -10.84], [-3.236, 5.665, -10.759], [-4.88, 2.779, -10.761], [-1.569, 2.762, -10.689], [-4.856, -2.794, -10.572], [-3.235, 1.864, -10.226], [-1.591, -0.894, -10.2], [-6.452, 1.82, -10.157], [-4.829, 4.661, -10.14], [-1.695, 4.637, -10.115], [-6.464, -3.738, -10.005], [-4.859, -0.947, -9.991], [-1.614, -0.913, -8.219], [-3.241, 1.857, -8.22], [-6.484, 1.84, -8.192], [-1.621, 4.68, -8.155], [-4.842, 4.663, -8.152], [-4.854, -0.922, -8.071], [-6.471, -3.755, -8.061], [-4.852, 2.785, -7.546], [-3.244, 5.633, -7.533], [-1.646, 2.8, -7.52], [-4.83, -2.823, -7.484], [-1.612, 8.383, -7.499], [-3.206, 0.023, -7.504], [-6.498, -0.002, -7.475], [-4.852, -2.807, -5.516], [-6.481, 0.001, -5.517], [-3.23, 0.004, -5.539], [-4.858, 2.799, -5.565], [0.002, -0.009, -5.534], [-1.628, 2.807, -5.544], [-3.239, 5.616, -5.557], [-6.484, -3.739, -4.909], [-1.629, 4.674, -4.902], [-4.851, -0.934, -4.903], [-6.47, 1.875, -4.898], [-1.618, -0.939, -4.897], [-3.243, 1.873, -4.901], [-4.849, 4.666, -4.907], [-6.478, -3.74, -2.929], [-1.619, 4.675, -2.929], [-4.858, -0.935, -2.929], [-6.478, 1.87, -2.929], [-1.619, -0.935, -2.929], [-3.239, 1.87, -2.929], [-4.858, 4.675, -2.929], [-4.858, -2.805, -2.296], [-6.478, 0.0, -2.296], [-3.239, 0.0, -2.296], [-4.858, 2.805, -2.296], [0.0, 0.0, -2.296], [-1.619, 2.805, -2.296], [-3.239, 5.61, -2.296], [-4.858, -2.805, -0.316], [-6.478, 0.0, -0.316], [-3.239, 0.0, -0.316], [-4.858, 2.805, -0.316], [0.0, 0.0, -0.316], [-1.619, 2.805, -0.316], [-3.239, 5.61, -0.316], [-6.478, -3.74, 0.316], [-1.619, 4.675, 0.316], [-4.858, -0.935, 0.316], [-6.478, 1.87, 0.316], [-1.619, -0.935, 0.316], [-3.239, 1.87, 0.316], [-4.858, 4.675, 0.316], [-6.478, -3.74, 2.296], [-1.619, 4.675, 2.296], [-4.858, -0.935, 2.296], [-6.478, 1.87, 2.296], [-1.619, -0.935, 2.296], [-3.239, 1.87, 2.296], [-4.858, 4.675, 2.296], [-4.858, -2.805, 2.929], [-6.478, 0.0, 2.929], [-3.239, 0.0, 2.929], [-4.858, 2.805, 2.929], [0.0, 0.0, 2.929], [-1.619, 2.805, 2.929], [-3.239, 5.61, 2.929], [-4.865, -2.802, 4.903], [-6.478, 0.001, 4.908], [-3.241, -0.002, 4.908], [-4.856, 2.803, 4.908], [0.006, 0.004, 4.903], [-1.619, 2.797, 4.902], [-3.239, 5.609, 4.909], [-6.478, -3.74, 5.534], [-1.617, 4.664, 5.516], [-4.86, -0.937, 5.531], [-6.478, 1.871, 5.531], [-1.612, -0.929, 5.517], [-3.237, 1.868, 5.53], [-4.868, 4.677, 5.516], [-4.882, 4.684, 7.495], [-1.598, -0.922, 7.495], [-1.616, 4.646, 7.495], [-3.233, 1.866, 7.511], [-6.477, 1.873, 7.513], [-4.862, -0.94, 7.513], [-6.477, -3.741, 7.511], [-8.087, 2.817, 8.152], [-1.612, 2.787, 8.155], [-4.875, -2.805, 8.154], [-3.238, 5.607, 8.055], [-4.85, 2.815, 8.106], [-6.491, -0.003, 8.108], [-3.232, -0.012, 8.108], [-3.237, 5.606, 10.015], [-4.827, 2.836, 10.087], [-3.224, -0.041, 10.09], [-6.52, 0.004, 10.09], [-8.068, 2.833, 10.145], [-1.606, 2.761, 10.147], [-4.897, -2.799, 10.147], [-6.476, -3.742, 10.879], [-1.593, -0.965, 10.676], [-1.656, 4.66, 10.684], [-4.846, 4.708, 10.681], [-6.441, 1.87, 10.691], [-3.253, 1.838, 10.705], [-4.876, -0.909, 10.697], [-2.95, 7.176, 12.637], [-4.737, 5.06, 12.641], [-2.013, 4.563, 12.646], [-6.141, 1.895, 12.655], [-3.37, 1.573, 12.67], [-5.031, -0.67, 12.663], [-7.838, 2.352, 13.498], [-5.914, 3.69, 13.399], [-6.705, -1.373, 13.373], [-4.585, -2.366, 13.527], [-1.925, 0.458, 13.392], [-2.12, 2.802, 13.54], [-3.234, 5.602, 13.591], [-4.854, 0.936, 13.634], [-6.469, -3.744, 13.585], [-1.892, -1.38, 15.62], [-4.332, 4.723, 15.628], [-1.928, 5.165, 15.636], [-5.151, 2.358, 15.642], [-5.946, 0.021, 15.638], [-3.522, 0.509, 15.644], [-6.794, -2.329, 15.642], [-5.139, -4.148, 15.647], [-1.068, 0.956, 15.652], [-7.55, 1.84, 15.768], [-4.296, -1.787, 15.772], [-2.782, 2.845, 15.784], [-5.399, 3.764, 17.687], [-7.039, -0.902, 17.681], [-2.176, 0.023, 17.683], [-2.993, 4.239, 17.773], [-3.8, 1.897, 17.782], [-1.364, 2.362, 17.728], [-4.596, -0.428, 17.764], [-5.419, -2.771, 17.709], [-2.976, -2.308, 17.755], [-6.208, -5.112, 17.717], [-2.18, 6.567, 17.756], [-6.216, 1.419, 17.764], [-6.485, -3.716, 19.781], [-3.254, 5.629, 19.8], [-4.868, 0.962, 19.793], [-4.061, -3.26, 19.772], [-6.482, 2.83, 19.782], [-4.061, 3.298, 19.833], [-7.317, 0.481, 19.788], [-1.638, 3.766, 19.802], [-5.694, -1.39, 19.758], [-2.423, 1.44, 19.792], [-3.246, -0.9, 19.789], [-0.827, -0.424, 19.772], [-2.712, 2.838, 21.915], [-4.329, -1.873, 21.771], [-7.588, 1.894, 21.775], [-6.76, -2.316, 21.83], [-1.078, 0.972, 21.864], [-5.122, -4.191, 21.845], [-1.914, -1.395, 21.824], [-4.314, 4.684, 21.902], [-1.917, 5.15, 21.908], [-5.131, 2.358, 21.887], [-5.958, 0.013, 21.788], [-3.509, 0.532, 21.832]]}}], "notes_on_the_results": {"known_limit": "This design's search didn't favour stoichiometric faces.", "notes": ["in cell 1 the two interfaces together hold much more O than the semiconductor's formula gives, as the search could add and remove atoms; a real contact with less O to draw on could have another barrier", "the chemical potentials given are in the middle of the range that the two crystals allow; the search could add or remove atoms at those, as if from a reservoir, and the interface energy includes what that gained; had the two crystals been their only source, with pure elements left over, the same cells would give about 2.7 J/m², or less if those elements reacted in turn", "at electron barriers under 0.37 eV the Fermi level is inside r²SCAN's own conduction band, whose electrons may hold the barrier up"]}, "run_times": ["structure search with the learned potential PET-MAD (209 atoms): 900 s on 16 vCPUs (AMD EPYC).", "r²SCAN relaxation in our DFT code (209 atoms): 259 s on 16 vCPUs (AMD EPYC).", "r²SCAN single point in our DFT code (209 atoms): 1,079 s on 60 vCPUs (AMD EPYC)."]}